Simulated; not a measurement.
{"series": "Permittivity and gap: anatase TiO₂ with n times 1 In for Ti and 1 P for Ti, in the lowest arrangement found, stress-free", "what_changes": "the share", "about": "These values are gathered from the members' own records, and the series may have further members that aren't given here. A pair of members is compared in the methods that have both. The methods disagree on it if two put it in opposite orders, each by more than any stated margin, and it's otherwise too close to tell if one is within that margin. Signs are counted likewise. A percentage is null where the mean size is within the margin. Agreement between methods doesn't show that they're right.", "quantities": [{"quantity": "1000 over the mean static permittivity", "methods_and_checks": [{"for": ["n = 0"], "about": "DFT in VASP at 0 K, in small ordered cells, from structures that the learned potential PET-MAD proposed. Each functional has its own relaxations. A ferroelectric cell's permittivity is that of one frozen domain. So a dopant or strain that makes it more polar can lower it here, and yet raise it at room temperature, by bringing the Curie point nearer. No such permittivity has a check against measurements. Of the checks against measurements that bear on such cells, r²SCAN+rVV10 passed 1 and missed 2, as the members' records say."}, {"for": ["n = 1 in 16 formula units, Ti₁₄InPO₃₂", "n = 1 in 8 formula units, Ti₆InPO₁₆"], "about": "DFT in VASP at 0 K, in small ordered cells, from structures that the learned potential PET-MAD proposed. Each functional has its own relaxations. A ferroelectric cell's permittivity is that of one frozen domain. So a dopant or strain that makes it more polar can lower it here, and yet raise it at room temperature, by bringing the Curie point nearer. No such permittivity has a check against measurements. Of the checks against measurements that bear on such cells, r²SCAN+rVV10 passed 1 and missed 3, as the members' records say. It missed the check of changes with doping and alloying. A doped cell is one arrangement in one shape of cell, either of which can decide the sign of a change."}], "members": [{"member": "n = 0", "r²SCAN+rVV10": 21.0, "PBEsol": 19.3, "LDA": 22.4}, {"member": "n = 1 in 16 formula units, Ti₁₄InPO₃₂", "note": "As the cell repeats, its added In and P atoms form endless rows of sites under 4 Å apart. By formal charges, its ions' shifts give a polarisation in µC/cm² of 9.2 in r²SCAN+rVV10, 9.1 in PBEsol and 8.5 in the LDA. Its own record lists a doubt.", "r²SCAN+rVV10": 17.6, "PBEsol": 17.2, "LDA": 16.3}, {"member": "n = 1 in 8 formula units, Ti₆InPO₁₆", "note": "As the cell repeats, its added In and P atoms form endless sheets of sites under 4 Å apart. By formal charges, its ions' shifts give a polarisation in µC/cm² of 14 in r²SCAN+rVV10, 13.8 in PBEsol and 14.5 in the LDA. Its own record lists a doubt.", "r²SCAN+rVV10": 33.0, "PBEsol": 30.4, "LDA": 37.9}], "agreement": {"margin": 0.5, "all methods": {"on_each_member's_sign": {"agree": 3, "disagree": 0}, "on_each_pair's_order": {"agree": 3, "disagree": 0}}, "PBEsol against r²SCAN+rVV10": {"on_each_member's_sign": {"agree": 3, "disagree": 0}, "on_each_pair's_order": {"agree": 3, "disagree": 0}, "mean_difference": -1.57, "mean_absolute_difference_as_percent_of_the_mean_size": 6.6, "mean_absolute_difference_in_changes_between_members_as_percent_of_their_mean_size": 14.3}, "LDA against r²SCAN+rVV10": {"on_each_member's_sign": {"agree": 3, "disagree": 0}, "on_each_pair's_order": {"agree": 3, "disagree": 0}, "mean_difference": 1.67, "mean_absolute_difference_as_percent_of_the_mean_size": 10.6, "mean_absolute_difference_in_changes_between_members_as_percent_of_their_mean_size": 40.3}}}, {"quantity": "the permittivity between fields of ±1 MV/cm along the most polarisable axis", "methods_and_checks": [{"for": ["n = 0"], "about": "DFT in VASP at 0 K, in small ordered cells, from structures that the learned potential PET-MAD proposed. Each functional has its own relaxations. Of the checks against measurements that bear on such cells, r²SCAN+rVV10 passed none and missed 1, as the members' records say."}, {"for": ["n = 1 in 16 formula units, Ti₁₄InPO₃₂", "n = 1 in 8 formula units, Ti₆InPO₁₆"], "about": "DFT in VASP at 0 K, in small ordered cells, from structures that the learned potential PET-MAD proposed. Each functional has its own relaxations. Of the checks against measurements that bear on such cells, r²SCAN+rVV10 passed none and missed 1, as the members' records say. A doped cell is one arrangement in one shape of cell, either of which can decide the sign of a change."}], "members": [{"member": "n = 0", "r²SCAN+rVV10": 57.3, "PBEsol": 62.6, "LDA": 53.1}, {"member": "n = 1 in 16 formula units, Ti₁₄InPO₃₂", "note": "As the cell repeats, its added In and P atoms form endless rows of sites under 4 Å apart. Its own record lists a doubt.", "r²SCAN+rVV10": 63.8, "PBEsol": 65.5, "LDA": 55.2}, {"member": "n = 1 in 8 formula units, Ti₆InPO₁₆", "note": "As the cell repeats, its added In and P atoms form endless sheets of sites under 4 Å apart. Its own record lists a doubt.", "r²SCAN+rVV10": 40.9, "PBEsol": 45.3, "LDA": 34.0}], "agreement": {"margin": 1.7, "all methods": {"on_each_member's_sign": {"agree": 3, "disagree": 0}, "on_each_pair's_order": {"agree": 3, "disagree": 0}}, "PBEsol against r²SCAN+rVV10": {"on_each_member's_sign": {"agree": 3, "disagree": 0}, "on_each_pair's_order": {"agree": 3, "disagree": 0}, "mean_difference": 3.8, "mean_absolute_difference_as_percent_of_the_mean_size": 7.0, "mean_absolute_difference_in_changes_between_members_as_percent_of_their_mean_size": 15.7}, "LDA against r²SCAN+rVV10": {"on_each_member's_sign": {"agree": 3, "disagree": 0}, "on_each_pair's_order": {"agree": 3, "disagree": 0}, "mean_difference": -6.57, "mean_absolute_difference_as_percent_of_the_mean_size": 12.2, "mean_absolute_difference_in_changes_between_members_as_percent_of_their_mean_size": 19.2}}}, {"quantity": "the gap, in eV", "methods_and_checks": [{"for": ["n = 0"], "about": "DFT in VASP at 0 K, in small ordered cells, from structures that the learned potential PET-MAD proposed. Each functional has its own relaxations, but for the hybrids and any G₀W₀, which are on the r²SCAN+rVV10 structures. Of the checks against measurements that bear on such cells, HSE06 passed 1 and missed none, as the members' records say."}, {"for": ["n = 1 in 16 formula units, Ti₁₄InPO₃₂", "n = 1 in 8 formula units, Ti₆InPO₁₆"], "about": "DFT in VASP at 0 K, in small ordered cells, from structures that the learned potential PET-MAD proposed. Each functional has its own relaxations, but for the hybrids and any G₀W₀, which are on the r²SCAN+rVV10 structures. Of the checks against measurements that bear on such cells, HSE06 passed 1 and missed none, as the members' records say. A doped cell is one arrangement in one shape of cell, either of which can decide the sign of a change."}], "members": [{"member": "n = 0", "r²SCAN+rVV10": 2.55, "PBEsol": 2.14, "LDA": 2.11, "HSE06": 3.69, "dielectric-dependent hybrid": 3.5, "G₀W₀": 3.91}, {"member": "n = 1 in 16 formula units, Ti₁₄InPO₃₂", "note": "As the cell repeats, its added In and P atoms form endless rows of sites under 4 Å apart. Its own record lists a doubt.", "r²SCAN+rVV10": 2.51, "PBEsol": 2.13, "LDA": 2.09, "HSE06": 3.66, "dielectric-dependent hybrid": 3.6}, {"member": "n = 1 in 8 formula units, Ti₆InPO₁₆", "note": "As the cell repeats, its added In and P atoms form endless sheets of sites under 4 Å apart. Its own record lists a doubt.", "r²SCAN+rVV10": 2.75, "PBEsol": 2.29, "LDA": 2.48, "HSE06": 3.9, "dielectric-dependent hybrid": 3.95}], "agreement": {"margin": 0.02, "all methods": {"on_each_member's_sign": {"agree": 3, "disagree": 0}, "on_each_pair's_order": {"agree": 2, "disagree": 1}}, "PBEsol against r²SCAN+rVV10": {"on_each_member's_sign": {"agree": 3, "disagree": 0}, "on_each_pair's_order": {"agree": 2, "disagree": 0, "too_close_to_tell": 1}, "mean_difference": -0.417, "mean_absolute_difference_as_percent_of_the_mean_size": 16.0, "mean_absolute_difference_in_changes_between_members_as_percent_of_their_mean_size": 33.3}, "LDA against r²SCAN+rVV10": {"on_each_member's_sign": {"agree": 3, "disagree": 0}, "on_each_pair's_order": {"agree": 2, "disagree": 0, "too_close_to_tell": 1}, "mean_difference": -0.377, "mean_absolute_difference_as_percent_of_the_mean_size": 14.5, "mean_absolute_difference_in_changes_between_members_as_percent_of_their_mean_size": 70.8}, "HSE06 against r²SCAN+rVV10": {"on_each_member's_sign": {"agree": 3, "disagree": 0}, "on_each_pair's_order": {"agree": 3, "disagree": 0}, "mean_difference": 1.15, "mean_absolute_difference_as_percent_of_the_mean_size": 44.0, "mean_absolute_difference_in_changes_between_members_as_percent_of_their_mean_size": 4.2}, "dielectric-dependent hybrid against r²SCAN+rVV10": {"on_each_member's_sign": {"agree": 3, "disagree": 0}, "on_each_pair's_order": {"agree": 2, "disagree": 1}, "mean_difference": 1.08, "mean_absolute_difference_as_percent_of_the_mean_size": 41.5, "mean_absolute_difference_in_changes_between_members_as_percent_of_their_mean_size": 104.2}}}]}